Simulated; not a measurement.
{"formula": "C32H30S2", "space_group": "P-1", "property": "orbital make-up of the electronic states", "method": {"name": "r²SCAN+rVV10, with Löwdin's projections of the states", "program": "our DFT code", "known_error": "In our tests on 61 crystals, our DFT code and VASP agreed within 0.05 eV on a centre and 1 point on a share nine times in ten, but another choice of orbitals often changes a share by 10 to 60% of itself, and typically moves a centre by 0.1 eV, or by 0.3 for an early metal's d and 0.7 for a metal's p."}, "notes": ["Our DFT code projects the states on free atoms' orbitals, made orthogonal by Löwdin's method, and our own script averages over energy, so counts and shares are approximate.", "A shell's centre is the mean energy of the middle 80% of its filled states, over all its element's atoms, and its marks are the means around their 10% and 90% points. Its count includes its share of the bonds, so a formally empty shell has one too.", "Energies are from the valence-band top, and states are counted down to −12 eV, or −17 for C 2p and S 3p. A shell may have gaps between its marks, so its centre is a mean and needn't be a level. Weight in a distant band can pull a mark far out, and the centre too.", "The shares of the highest filled and the lowest empty state are means over any states that are degenerate with them. Those within 0.3 eV can differ, since a flatter band nearby can outweigh that state.", "The rest of the states lies in shells that aren't named, such as most elements' outer s, or in no orbital, as between the atoms.", "The remaining notes are on the crystal's structure and ground state.", "In a crystal of molecules, the gap in r²SCAN+rVV10 was typically 35 to 45% narrower than by G₀W₀ in our tests."], "values": {"filled_shells": {"C 2p": {"electrons_per_atom": 3.1, "centre_eV": null, "lower_mark_eV": null, "upper_mark_eV": -1.6}, "H 1s": {"electrons_per_atom": 0.7, "centre_eV": -6.06, "lower_mark_eV": -10.2, "upper_mark_eV": -3.5}, "S 3p": {"electrons_per_atom": 4.1, "centre_eV": -3.03, "lower_mark_eV": -8.0, "upper_mark_eV": -0.6}}, "shares_within_0.3_eV_of_the_valence_band_top_percent": {"C 2p": 67, "S 3p": 29, "H 1s": 1, "the rest": 3}, "shares_within_0.3_eV_of_the_conduction_band_bottom_percent": {"C 2p": 89, "S 3p": 5, "H 1s": 1, "the rest": 5}, "shares_of_the_highest_filled_state_percent": {"C 2p": 63, "S 3p": 33, "H 1s": 1, "the rest": 2}, "shares_of_the_lowest_empty_state_percent": {"C 2p": 88, "S 3p": 5, "H 1s": 1, "the rest": 5}}, "structure": {"cell": {"a": 7.268, "b": 7.485, "c": 11.974, "alpha": 78.04, "beta": 77.63, "gamma": 79.99}, "sites": [["C", "2i", 0.0082, 0.2302, 0.326], ["C", "2i", 0.0911, 0.4815, 0.847], ["C", "2i", 0.101, 0.4671, 0.1614], ["C", "2i", 0.125, 0.885, 0.1581], ["C", "2i", 0.148, 0.3236, 0.2508], ["C", "2i", 0.1812, 0.7218, 0.6864], ["C", "2i", 0.2305, 0.576, 0.7724], ["C", "2i", 0.2508, 0.5588, 0.0779], ["C", "2i", 0.2618, 0.7333, 0.3356], ["C", "2i", 0.2796, 0.8492, 0.2277], ["C", "2i", 0.2826, 0.2398, 0.5649], ["C", "2i", 0.4023, 0.7065, 0.4022], ["C", "2i", 0.4174, 0.0912, 0.7452], ["C", "2i", 0.4219, 0.4629, 0.0394], ["C", "2i", 0.4356, 0.2056, 0.6363], ["C", "2i", 0.4436, 0.9339, 0.1875], ["H", "2i", -0.0011, 0.8257, 0.2078], ["H", "2i", 0.048, 0.1187, 0.394], ["H", "2i", 0.0837, 0.0325, 0.1299], ["H", "2i", 0.1296, 0.369, 0.9147], ["H", "2i", 0.1365, 0.6642, 0.3682], ["H", "2i", 0.1944, 0.1287, 0.5884], ["H", "2i", 0.1885, 0.3679, 0.5787], ["H", "2i", 0.2898, 0.7966, 0.6286], ["H", "2i", 0.2952, 0.2859, 0.261], ["H", "2i", 0.2937, 0.0197, 0.7779], ["H", "2i", 0.3417, 0.2547, 0.4721], ["H", "2i", 0.3779, 0.5351, 0.7818], ["H", "2i", 0.3847, 0.6164, 0.4861], ["H", "2i", 0.4394, 0.3148, 0.0693], ["H", "2i", 0.4625, 0.0217, 0.1026], ["S", "2i", 0.1972, 0.7948, 0.0221]], "relaxed_in": "r²SCAN+rVV10", "starting_structure": "a measured one from the Crystallography Open Database"}, "ground_state": {"method": "r²SCAN+rVV10", "program": "our DFT code", "energy_above_hull_meV_per_atom": 144, "magnetic_order": "none"}, "notes_on_the_results": {"notes": ["Part of C 2p lies far down, among the s bands, which pull its lower mark down to −11.7 eV, and can pull its centre too, which comes out at −5.61 eV, so neither is given as a value.", "The remaining notes are on the crystal's structure and ground state.", "Its volume ends 5% smaller than in the measured structure from which it began. The calculation leaves out thermal and zero-point expansion."]}, "run_times": {"this_property": ["Our DFT code, r²SCAN+rVV10 single point with density of states (64 atoms, 48 k-points, 320-point k-mesh for the density of states): 2.1 min on 16 vCPUs (AMD EPYC)."]}}